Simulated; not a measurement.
{"formula": "InP", "space_group": "F-43m", "property": "the elastic constants, and the bulk, shear and Young's moduli", "method": {"name": "small strains, starting from the crystal as relaxed in r²SCAN", "program": "our DFT code", "run_in": "r²SCAN", "as_run": ["Our DFT code strained the relaxed crystal, in r²SCAN."], "in_general": "The cell is strained slightly along each independent direction, its atoms are relaxed, and the elastic constants are read from the stresses, in the ground state's own method and magnetic order. The moduli are Hill's means for a dense polycrystal at 0 K. They say how a perfect crystal gives at first, and nothing of when it yields or breaks. Our DFT code, VASP or ABINIT gives the forces and stresses, and our own scripts fit the constants to them. Outside our DFT code they also relax the atoms, and they correct VASP's stress for its cutoff."}, "notes": ["Our DFT code strained the relaxed crystal, in r²SCAN."], "values": {"bulk_modulus_in_GPa": 68, "shear_modulus_in_GPa": 34, "Young's_modulus_in_GPa": 88}, "structure": {"cell": {"a": 5.907}, "sites": [["In", "4a", 0, 0, 0], ["P", "4c", 0.25, 0.25, 0.25]], "relaxed_in": "r²SCAN", "starting_structure": "a measured one from the Crystallography Open Database"}, "notes_on_the_results": {"notes": ["Elastic constants in GPa (atoms relaxed under strains of about 1%): C₁₁ = 98.1, C₁₂ = 53.5, C₄₄ = 45.9.", "A polycrystal, by Hill's mean: bulk modulus 68.4 GPa, shear modulus 34.3 GPa, Young's modulus 88.3 GPa, Poisson's ratio 0.28."]}, "run_times": {"this_calculation": ["Our DFT code, r²SCAN relaxation in a fixed cell for the elastic constants, 2 runs (2 atoms, 7×7×7 k-mesh, 3 steps): 9 to 12 s each on 4 vCPUs (Intel Xeon)."]}}